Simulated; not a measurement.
{"formula": "Y3RhPt2InSn2", "space_group": "Amm2", "property": "Bader charges", "method": {"name": "r²SCAN, with Bader's analysis of the density", "program": "our DFT code", "known_error": "In our tests on over 100 crystals, our DFT code's and VASP's mean charges of an element differed by 0.01 e in the median, and by about 0.3 e at most, in perchlorates, where our DFT code's match a calculation with all the electrons."}, "notes": ["A Bader charge is not an oxidation state: in a salt it's usually smaller, and in an alloy it also counts how the atoms share the space.", "Our own script averages the atoms' charges, and gives any maximum of the density on a bond between two like atoms of a non-metal or metalloid to those atoms.", "Electrons between the atoms, as in an electride, count as an atom's unless the density has a maximum there.", "The values leave out spin–orbit coupling."], "structure": {"cell": {"a": 3.815, "b": 13.239, "c": 7.616}, "sites": [["Y", "2a", 0, 0, 0], ["Y", "4d", 0, 0.2019, 0.3868], ["Rh", "2a", 0, 0, 0.6008], ["Pt", "4e", 0.5, 0.1672, 0.0901], ["In", "2b", 0.5, 0, 0.3337], ["Sn", "4e", 0.5, 0.1291, 0.7187]], "relaxed_in": "r²SCAN", "starting_structure": "a calculated one from the Open Quantum Materials Database"}, "values": {"mean_charges_e": {"Y": 1.74, "Rh": -1.24, "Pt": -1.86, "In": -0.05, "Sn": -0.1}, "mean_basin_volumes_Å3": {"Y": 15.1, "Rh": 21.8, "Pt": 28.4, "In": 22.0, "Sn": 23.2}}, "ground_state": {"method": "r²SCAN", "program": "our DFT code", "energy_above_hull_meV_per_atom": 0, "magnetic_order": "none"}, "run_times": {"this_property": ["Our DFT code, r²SCAN single point with Bader charges (9 atoms, 480 k-points): 48 s on 4 vCPUs (AMD EPYC)."]}}